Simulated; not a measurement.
{"formula": "LiEu2Si3", "space_group": "C2/m", "property": "orbital make-up of the electronic states", "method": {"name": "r²SCAN, with Löwdin's projections of the states", "program": "our DFT code", "known_error": "In our tests on 61 crystals, our DFT code and VASP agreed within 0.05 eV on a centre and 1 point on a share nine times in ten, but another choice of orbitals often changes a share by 10 to 60% of itself, and typically moves a centre by 0.1 eV, or by 0.3 for an early metal's d and 0.7 for a metal's p."}, "notes": ["Our DFT code projects the states on free atoms' orbitals, made orthogonal by Löwdin's method, and our own script averages over energy, so counts and shares are approximate.", "A shell's centre is the mean energy of the middle 80% of its filled states, over all its element's atoms, and its marks are the means around their 10% and 90% points. Its count includes its share of the bonds, so a formally empty shell has one too.", "Energies are from the Fermi level, and states are counted down to −12 eV, or −17 for Eu 5d and Si 3p. A shell may have gaps between its marks, so its centre is a mean and needn't be a level. Weight in a distant band can pull a mark far out, and the centre too.", "Densities of states are of both spins, and are converged to about 5%, except beside narrow peaks and in dips. Those at the Fermi level are averaged over about 0.1 eV, so beside a steep edge they take in its tail.", "The rest of the states lies in shells that aren't named, such as most elements' outer s, or in no orbital, as between the atoms. Most metals' empty p shells aren't projected on, so their neighbours' counts and shares take in part of that weight.", "The d shell of Eu is wide enough to take in part of the neighbours' states, so its weight in the filled states and at the Fermi level can be too high.", "These states are calculated without spin–orbit coupling, which would split Eu 4f.", "The remaining notes are on the crystal's structure and ground state.", "r²SCAN puts Eu's filled 4f levels too high, which narrows the gap of a compound of divalent Eu or closes it, and its volume can be 5% too small.", "r²SCAN can choose the wrong magnetic order in a metal."], "structure": {"cell": {"a": 15.327, "b": 4.505, "c": 7.788, "beta": 104.73}, "sites": [["Li", "4i", 0.2134, 0, 0.2705], ["Eu", "4i", 0.3771, 0, 0.0635], ["Eu", "4i", 0.3872, 0, 0.5692], ["Si", "4i", 0.044, 0, 0.1467], ["Si", "4i", 0.0462, 0, 0.6488], ["Si", "4i", 0.2037, 0, 0.7141]], "relaxed_in": "r²SCAN", "starting_structure": "a calculated one from the Materials Project"}, "values": {"filled_shells": {"Eu 5d": {"electrons_per_atom": 1.8, "centre_eV": -2.63, "lower_mark_eV": -8.3, "upper_mark_eV": -0.4}, "Eu 4f": {"electrons_per_atom": 6.8, "centre_eV": -0.34, "lower_mark_eV": -0.5, "upper_mark_eV": -0.2}, "Si 3p": {"electrons_per_atom": 3.0, "centre_eV": -2.7, "lower_mark_eV": -6.6, "upper_mark_eV": -0.9}}, "states_at_the_fermi_level_per_eV_per_atom": 0.54, "mean_states_per_eV_per_atom_in_ranges_from_the_fermi_level": {"−1.5 to 0 eV": 1.9, "−0.3 to 0 eV": 2.98, "0 to 0.3 eV": 0.41, "0 to 1.5 eV": 0.36}, "shares_at_the_fermi_level_percent": {"Eu 4f": 54, "Eu 5d": 24, "Si 3p": 18, "the rest": 4}, "states_at_the_fermi_level_per_eV_per_atom_of_its_element": {"Eu 5d": 0.38, "Eu 4f": 0.88, "Si 3p": 0.2}}, "ground_state": {"method": "r²SCAN", "program": "our DFT code", "energy_above_hull_meV_per_atom": 0, "magnetic_order": "antiferromagnetic"}, "notes_on_the_results": {"notes": ["Within 1.5 eV of the Fermi level the density of states, per eV and atom and averaged over about 0.1 eV, is highest (7.66) at −0.35 eV. It stays above half of that from −0.47 to −0.18 eV. Within 1.5 eV of the Fermi level it is lowest (0.23) at +0.50 eV."]}, "run_times": {"this_property": ["Our DFT code, r²SCAN single point with density of states (24 atoms, 120 k-points, 675-point k-mesh for the density of states, spin-polarised): 2.7 min on 16 vCPUs (AMD EPYC)."]}}